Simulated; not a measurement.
{"formula": "K2RaSnTe4", "space_group": "I-42m", "property": "relaxed structure and formation energy", "method": {"name": "r²SCAN+rVV10", "program": "dft", "known_error": "On compounds with a large volume per atom in our tests, it missed measured formation enthalpies by 0.06 eV per atom and volumes by 1.7% on average."}, "notes": ["The values with spin–orbit coupling rest on a further run, with no atom moved. All the others leave it out.", "The hull is built from a list of measured and predicted phases of these elements, in the same method. Most of those were relaxed by a learned potential and then loosely by DFT, which in a few left the potential's cell as it was.", "The formation energy is relative to bcc K, bcc Ra, grey Sn and trigonal Te.", "Our list of phases has no other structure of this formula, so none was compared.", "Nearly all the compounds of Ra from which the hull is built are copies of like elements' compounds, so a missing competing phase is likelier than usual.", "Radium has no stable isotope, so this crystal is radioactive.", "Without spin–orbit coupling, a narrow gap in r²SCAN+rVV10 of a compound of Sb, Te, Hg or Tl can be too wide as well as too narrow."], "caution": "Some of these results are doubtful; see the notes after them.", "structure": {"cell": {"a": 8.426, "c": 8.512}, "sites": [["K", "4c", 0, 0.5, 0], ["Ra", "2a", 0, 0, 0], ["Sn", "2b", 0, 0, 0.5], ["Te", "8i", 0.193, 0.193, 0.3139]], "relaxed_in": "r²SCAN+rVV10", "before_relaxation": {"source": "a calculated one, made by putting other elements into a structure from the Materials Project or the Crystallography Open Database, with its cell estimated from like compounds, by learned potentials and a fit to DFT's volumes", "space_group": "I-42m", "cell": {"a": 8.608, "c": 8.546}, "sites": [["K", "4c", 0, 0.5, 0], ["Ra", "2a", 0, 0, 0], ["Sn", "2b", 0, 0, 0.5], ["Te", "8i", 0.1895, 0.1895, 0.3144]]}}, "values": {"formation_energy_eV_per_atom": -1.132, "energy_above_hull_meV_per_atom": 0, "cohesive_energy_eV_per_atom": 3.26, "band_gap_eV": 1.13, "gap_is_direct": true, "least_direct_gap_eV": 1.13, "density_g_per_cm3": 5.13, "volume_Å3_per_atom": 37.77, "magnetic_order": "none", "formation_energy_with_spin_orbit_eV_per_atom": -1.129, "band_gap_with_spin_orbit_eV": 1.06, "least_direct_gap_with_spin_orbit_eV": 1.1, "dimensions_of_bonding": 3, "is_polar": false, "nearest_neighbours_Å": {"Sn–Te": 2.79, "K–Te": 3.44, "Ra–Te": 3.53}, "neighbours": {"K": "8 Te (4 at 3.44 and 4 at 4.06 Å) [distorted KTe₈ triangular dodecahedron]", "Ra": "8 Te (4 at 3.53 and 4 at 3.99 Å) [RaTe₈ triangular dodecahedron]", "Sn": "4 Te at 2.79 Å [SnTe₄ tetrahedron]", "Te": "1 Sn at 2.79 Å, 4 K (2 at 3.44 and 2 at 4.06 Å) and 2 Ra at 3.53 and 3.99 Å"}, "lowest_mixture_of_other_formulas": [{"formula": "K2SnTe3", "space_group": "Cmce", "share_of_atoms": 0.75, "formation_energy_eV_per_atom": -0.839, "structure_is_from": "the Materials Project"}, {"formula": "RaTe", "space_group": "Fm-3m", "share_of_atoms": 0.25, "formation_energy_eV_per_atom": -1.994, "structure_is_by_analogy": true}], "energy_above_that_mixture_meV_per_atom": -5}, "notes_on_the_results": {"notes": ["A learned potential took the relaxation's first steps, and DFT finished it. Its relaxation looked for no distortion of lower symmetry, except any that an order of spins or orbitals brings. A separate calculation of its harmonic phonons, in the same method, gave an imaginary mode. That may mean that the crystal would distort at 0 K. These values are for the structure as given.", "Through its 8 Te, Ra shares edges with 2 Sn, and corners with 8 Ra and 4 Sn. Through its 4 Te, Sn shares edges with 2 Ra, and corners with 4 Ra. That count leaves out K.", "The relaxed crystal is itself among the listed phases, one built by analogy with a form of K₂BaSnTe₄.", "No moments survive from a start with parallel spins.", "The band gap is direct, at the zone-boundary point k = (0, 0, 1). Here k is in the reciprocal axes of the conventional cell."]}, "run_times": {"relaxation_and_ground_state": ["The learned potential PET-MAD, first guess at the structure, which DFT may not use (8 atoms): 15 s on 4 vCPUs (AMD EPYC).", "r²SCAN+rVV10 single point, 2 runs (8 atoms, 3×3×3 k-mesh): 18 s and 87 s (spin-polarised) on 4 vCPUs.", "r²SCAN+rVV10 relaxation (8 atoms, 3×3×3 k-mesh, 9 steps): 1.8 min on 4 vCPUs (AMD EPYC).", "r²SCAN+rVV10 relaxation (8 atoms, 5×5×5 k-mesh, 4 steps): 36 s on 16 vCPUs (AMD EPYC).", "r²SCAN+rVV10 single point with band energies, 2 runs (8 atoms, 32 k-points): 22 s (bands at 3 k-points) and 31 s (bands at 39 k-points) on 4 vCPUs (AMD EPYC).", "r²SCAN+rVV10+SOC single point with band energies (8 atoms, 3×3×3 k-mesh, bands at 8 k-points): 61 s on 16 vCPUs (Intel Xeon).", "Together these used 45 vCPU-minutes."]}}